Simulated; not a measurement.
{"formula": "RbCdZrF7", "space_group": "Cmcm", "property": "electronic permittivity and Born charges", "method": {"name": "HSE06 perturbation theory, with the ions held, on the structure from r²SCAN", "program": "dft", "known_error": "In our tests of HSE06 on 19 crystals without moments, the electronic permittivity was typically 2% from the measured one, and at worst 35% too low."}, "notes": ["The indices and the reflectance, at normal incidence, hold well below the gap and above the vibrations, and the polarisability is by Clausius and Mossotti's relation. A single permittivity is a mean over directions, and the single index and the reflectance follow from the mean electronic permittivity. The principal indices are listed lowest first, and the birefringence is their spread.", "Tensors have x along a and y in the plane of a and b, and a Born tensor is that of the atom at its site's listed position, with a row for each direction of the field. An element's sites are numbered in the structure's order.", "The remaining notes are on the crystal's structure and ground state.", "The gap of a halide in r²SCAN is typically 25 to 35% too narrow, by our tests."], "caution": "Some of these results are doubtful; see the notes after them.", "structure": {"cell": {"a": 6.825, "b": 11.088, "c": 8.524}, "sites": [["Rb", "4a", 0, 0, 0], ["Cd", "4c", 0, 0.3082, 0.25], ["Zr", "4c", 0, 0.6939, 0.25], ["F", "4c", 0, 0.51, 0.25], ["F", "8f", 0, 0.2948, 0.5132], ["F", "8g", 0.1775, 0.8498, 0.25], ["F", "8g", 0.2047, 0.1419, 0.25]], "relaxed_in": "r²SCAN", "starting_structure": "a calculated one from the Materials Project"}, "values": {"electronic_permittivity": 2.17, "refractive_index": 1.47, "principal_refractive_indices": [1.467, 1.472, 1.485], "birefringence": 0.018, "reflectance_below_the_gap": 0.037, "electronic_polarisability_Å3_per_formula_unit": 10.8, "electronic_permittivity_tensor": [[2.21, 0, 0], [0, 2.17, 0], [0, 0, 2.15]], "born_charges_e": [{"site": "Rb", "mean": 1.25, "tensor": [[1.1, 0, 0], [0, 1.31, -0.03], [0, -0.04, 1.34]]}, {"site": "Cd", "mean": 2.51, "tensor": [[2.71, 0, 0], [0, 2.35, 0], [0, 0, 2.46]]}, {"site": "Zr", "mean": 4.59, "tensor": [[4.74, 0, 0], [0, 4.5, 0], [0, 0, 4.53]]}, {"site": "F1", "mean": -1.23, "tensor": [[-0.7, 0, 0], [0, -2.36, 0], [0, 0, -0.63]]}, {"site": "F2", "mean": -1.24, "tensor": [[-0.7, 0, 0], [0, -0.69, -0.03], [0, -0.06, -2.32]]}, {"site": "F3", "mean": -1.15, "tensor": [[-1.41, -0.36, 0], [-0.37, -1.28, 0], [0, 0, -0.77]]}, {"site": "F4", "mean": -1.17, "tensor": [[-1.82, -0.12, 0], [-0.05, -0.93, 0], [0, 0, -0.76]]}]}, "ground_state": {"method": "r²SCAN", "program": "dft", "energy_above_hull_meV_per_atom": 2, "magnetic_order": "none"}, "notes_on_the_results": {"notes": ["The structure's stability wasn't tested in HSE06. In r²SCAN a vibration at Γ is imaginary, at 43i cm⁻¹."]}, "run_times": {"this_property": ["HSE06 single point (20 atoms, 16 k-points): 14 s on 16 vCPUs (AMD EPYC).", "HSE06 DFPT permittivity and Born charges with their ground state (20 atoms, 16 k-points, further k-points of its own for the field's response): 66 s on 16 vCPUs (AMD EPYC).", "Together these used 21 vCPU-minutes."]}}